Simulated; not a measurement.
{"formula": "Sr3Ga4O9", "space_group": "P-1", "property": "point defect", "of": {"defect": "F on O's site", "site": ["O", "2i", 0.292, 0.2423, 0.2027]}, "method": {"name": "r²SCAN supercell at one k-point, searched from several starting structures in PBEsol, corrected for its size, and set against HSE06's band edges, with the energies of the states that are stable or nearly so from a larger supercell of 256 atoms", "program": "VASP 6.6.1, with our DFT code for the band edges and the permittivity, and pydefect 0.10.1 for the correction", "known_error": "Twenty donors' levels were 0.15 eV from measured ones on average, but the seven deeper than 0.1 eV were 0.4 off and the worst 1.4; formation energies were 0.5 eV off for Schottky and Frenkel pairs, nearly all in halides, and a like calculation of neutral oxygen vacancies was 0.8 eV off; those tests had no larger supercell."}, "notes": ["Only the nearest neighbours are listed, so longer bonds may be left out. An element's sites are numbered in the order in which the structure lists them. HSE06 often makes so wide a gap too narrow, by a few tenths of an eV or, in the widest, by over 2 eV, so levels may lie further from one edge or both than is given, and one just inside the true gap may be missed. The edges' error also passes into the formation energies of charged states, and of those with a shallow or localised carrier.", "The remaining notes are on the crystal's structure and ground state.", "The gap in r²SCAN is typically 20 to 30% too narrow, by our tests."], "caution": "Some of these results are doubtful; see the notes after them.", "values": {"host_band_gap_eV": 4.64, "stable_charges": null, "transition_levels": [{"charges": "+1/0", "above_valence_band_eV": null, "below_conduction_band_eV": null}, {"charges": "0/-1", "above_valence_band_eV": null, "below_conduction_band_eV": null}], "formation_energy_with_fermi_level_at_valence_band_top_eV": {"+1": -2.42, "0": null, "-1": 5.15}, "formation_energy_with_fermi_level_in_mid_gap_eV": -0.1, "growth_for_these_energies": {"favours_the_defect": "most", "chemical_potentials_from_elements_at_0_K_eV": {"F": -5.02, "O": -3.63}, "in_equilibrium_with": ["elemental Ga", "solid SrGa₂O₄ from the Materials Project", "solid SrF₂ from the Materials Project"]}, "unpaired_electrons": {"+1": 0, "0": 1, "-1": 0}}, "structure": {"cell": {"a": 6.752, "b": 8.037, "c": 9.721, "alpha": 85.1, "beta": 72.56, "gamma": 74.36}, "sites": [["Sr", "2i", 0.0587, 0.0521, 0.1889], ["Sr", "2i", 0.1855, 0.5684, 0.177], ["Sr", "2i", 0.3132, 0.2148, 0.4605], ["Ga", "2i", 0.2511, 0.7496, 0.4434], ["Ga", "2i", 0.3355, 0.5515, 0.7336], ["Ga", "2i", 0.3906, 0.1709, 0.8006], ["Ga", "2i", 0.4388, 0.8055, 0.919], ["O", "2i", 0.0195, 0.8168, 0.3761], ["O", "2i", 0.206, 0.3734, 0.7632], ["O", "2i", 0.2171, 0.7409, 0.6383], ["O", "2i", 0.2425, 0.0155, 0.8984], ["O", "2i", 0.292, 0.2423, 0.2027], ["O", "2i", 0.3016, 0.6359, 0.9123], ["O", "2i", 0.377, 0.5223, 0.371], ["O", "2i", 0.4104, 0.801, 0.1143], ["O", "2i", 0.4368, 0.8973, 0.3849]], "relaxed_in": "r²SCAN", "starting_structure": "a calculated one from the Materials Project"}, "ground_state": {"method": "r²SCAN", "program": "our DFT code", "energy_above_hull_meV_per_atom": 0, "magnetic_order": "none"}, "notes_on_the_results": {"notes": ["Charges from +1 to −1 were calculated, in a supercell of 96 atoms whose images lie 11.8 Å apart. There, at one mean-value k-point, away from Γ, VASP relaxed 37 defect structures with PBEsol, and then, with r²SCAN, the best at each charge that the defect held. A relaxation stops, often at its first step in the second functional, once it is predicted to gain under 4 meV more in the first or 8 meV in the second, and that gain is counted. One that runs out of steps may have up to 50 meV left. The size correction (after Kumagai and Oba) uses a static permittivity of 8.3 to 10.1 by axis. Each of three sites of O had its own search through the charges. The numbers here are for the site O5, on which the defect costs least in r²SCAN, to within 0.05 eV, at a charge of 0. Of the nine sites that O has, only three were calculated.", "Aligned by the mean electrostatic potential, HSE06's valence-band top lies 0.77 eV below r²SCAN's, and its conduction-band bottom 0.33 eV above r²SCAN's, whose gap is 3.53 eV with the supercell's settings. Unless it is said below, a deep level stays put while those edges move, so its depth changes by that edge's shift.", "With r²SCAN, VASP also relaxed the states that are stable or nearly so in a larger supercell, of 256 atoms whose images lie 15.7 Å apart, and corrected them likewise. That changed their energies by 0.00 eV at +1, +0.02 eV at 0 with the electron trapped and 0.00 eV at −1. The results include those changes, while the structures, the relaxation that follows a capture and any other state's energy are the first cell's. Counting from the valence-band top, the first cell alone gave (+1/0) at 3.56 eV; (0/−1) unsettled at 4.01 eV. Not all of that is settled.", "The charges' crossing (+1/−1) lies 3.79 eV above the valence-band top.", "At a charge of +1, it has 1 Ga at 1.90 Å and 3 Sr at 2.62 to 2.72 Å, where O had 1 Ga at 1.81 Å and 3 Sr at 2.51 to 2.54 Å. At a charge of −1, it has 3 Sr at 2.41 to 2.53 Å, 2 O at 2.57 to 2.88 Å and 2 Ga at 2.82 to 2.88 Å, where O had 1 Ga at 1.81 Å and 3 Sr at 2.51 to 2.54 Å (of which 1 Ga is now 3.30 Å away), and lies 1.6 Å off the site. At a charge of 0 the defect has the localised electron. 44% of its orbital is on one Ga, with 36% in all on three O and 8% on one F nearby. The Ga's 3 bonds to O, of 1.81 Å, lengthen by between 0.06 and 0.11 Å, and its bond to F, of 1.90 Å, lengthens by 0.81 Å.", "The following capture's numbers are only for information, and aren't settled, since the energy of one of its two charges isn't. At a charge of 0 the defect can capture a hole from the valence-band top, which frees 3.58 eV. The atoms then move, by 5.7 amu^½ Å in mass-weighted distance, and give 2.22 eV to phonons, so the emission peaks at 1.36 eV. Of that relaxation, 0.35 eV is the correction for the cell's size, mostly for the ions' polarisation beyond it. The motion and its forces are only those within the cell. By the forces that set off that motion, the phonons' mean energy is 36 meV, and so the Huang–Rhys factor is 61. That makes the band 0.67 eV wide at half its height in the cold, and 0.86 eV at 300 K. The two states' parabolas cross 0.21 eV up, which is the classical barrier to capture without light. Any error in HSE06's gap passes into these energies.", "The levels on the other sites are only for information, and are from r²SCAN's energies in the first supercell, counted from HSE06's valence-band top. On O6 it costs 0.43 eV more in mid-gap, and has (+1/−1) unsettled at 3.53 eV. On O8 it costs 0.58 eV more in mid-gap, and has (+1/−1) at 3.95 eV. So a lower state on another site may have been missed.", "At a charge of 0 the electron is loosely trapped. In our tests such ones came out up to 1.1 eV deeper than in HSE06, so that charge's energy and levels aren't settled.", "These numbers aren't settled, and are only for information. The charges that came out stable are +1, 0 and −1. With the Fermi level at the valence-band top, the formation energy came out at 1.16 eV at a charge of 0. A localised carrier's energy is from an orbital of the distorted cell without it, and moves with its band edge from r²SCAN to HSE06. Counted from the valence-band top, the runs put the level (+1/0) at 3.58 eV and the level (0/−1) at 3.99 eV.", "F₂ and O₂ are taken as no richer than at 1000 K and 1 bar, and all else is at 0 K. With the Fermi level less than 2.42 eV above the valence-band top its energy is below zero, so it would form until it had pushed the Fermi level back."]}, "run_times": {"this_property": ["Our DFT code, r²SCAN single point (32 atoms, 24 k-points): 13 s on 4 vCPUs (Intel Xeon 6975P-C).", "Our DFT code, HSE06 single point with band energies (32 atoms, 12 k-points, bands at 7 k-points): 5.2 min on 16 vCPUs (AMD EPYC).", "Our DFT code, r²SCAN single point with band energies (32 atoms, 60 k-points, bands at 4 k-points): 36 s on 4 vCPUs (AMD EPYC 9R45).", "Our DFT code, r²SCAN DFPT Γ-point phonons, permittivity and Born charges with their ground state (32 atoms, 24 k-points, further k-points of its own for the field's response): 2.4 min on 16 vCPUs (AMD EPYC).", "pydefect, finite-size charge corrections, 46 runs: 2 to 4 s each on 4 vCPUs, summing to 2.0 min.", "Its runs, timed or not, include those on the perfect crystal, and any on an element, but not those behind its hull of competing phases."]}}